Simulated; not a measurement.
{"formula": "LiYbW2O8", "space_group": "P2/c", "property": "band gap and magnetic moments under pressure", "method": {"name": "r²SCAN, from cells of slightly less and more volume with the shape and atoms relaxed, at 0 K", "program": "dft", "known_error": "In our tests of r²SCAN on nine mostly stiff crystals without moments, the gap's dE/d ln V was on average 1.0 eV from the measured one and its dE/dP 7 meV per GPa, though a soft crystal's error per GPa can be many times that, and those tests say nothing of a magnet's slopes."}, "notes": ["The slopes leave out spin–orbit coupling, which can change them.", "The remaining notes are on the crystal's structure and ground state.", "r²SCAN binds trivalent Yb too weakly, by about 0.6 eV for each Yb atom beyond its usual error, and divalent YbCl₂ by 0.4, in our tests against measurement. It also puts Yb's filled 4f levels too high, which narrows the gap of a compound of divalent Yb or closes it.", "Beside the open 4f shell of trivalent Ce, Eu or Yb, the gap in r²SCAN usually opens at the 4f levels, and was 4 to 8 times too narrow in our tests on five oxides.", "With spin–orbit coupling a gap in r²SCAN is usually too narrow, so it needn't be nearer the real one than the gap without.", "r²SCAN can choose the wrong magnetic order, or give one to a crystal that really has none."], "caution": "The crystal's structure or ground state is in some doubt; see the notes after the results.", "structure": {"cell": {"a": 4.964, "b": 5.864, "c": 10.839, "beta": 114.73}, "sites": [["Li", "2e", 0, 0.2306, 0.25], ["Yb", "2f", 0.5, 0.8161, 0.25], ["W", "4g", 0.2654, 0.32, 0.0159], ["O", "4g", 0.1552, 0.3936, 0.5976], ["O", "4g", 0.2267, 0.1262, 0.1336], ["O", "4g", 0.2821, 0.1356, 0.8876], ["O", "4g", 0.3466, 0.4071, 0.3881]], "relaxed_in": "r²SCAN", "starting_structure": "a calculated one from the Materials Project"}, "values": {"gap_slope_with_pressure_meV_per_GPa": 17.8, "gap_slope_with_log_volume_eV": -1.71, "least_direct_gap_slope_with_log_volume_eV": -1.71, "log_moment_slope_with_log_volume": -0.03, "hydrostatic_bulk_modulus_GPa": 96.0}, "ground_state": {"method": "r²SCAN", "program": "dft", "energy_above_hull_meV_per_atom": 0, "band_gap_eV": 1.02, "band_gap_with_spin_orbit_eV": 0.84, "magnetic_order": "antiferromagnetic", "kind_of_order_is_decided_in_this_method": false}, "notes_on_the_results": {"notes": ["With 2% less and more volume (steps of 0.02 in ln V), and the shape and atoms relaxed, in the same magnetic order, the pressure changes by +2.00 and −1.84 GPa, which is a bulk modulus of 96.0 GPa. Each 1% of volume changes a by 0.18%, b by 0.61% and c by 0.29%, and the angles too.", "The r²SCAN gap changes by +33 meV when squeezed and by −36 meV when stretched, so dE/d ln V is −1.71 eV and dE/dP is 17.8 meV per GPa.", "The gap stays direct, so the least direct gap has nearly the same slope.", "The integral of the spin density's size, which is 0.09 μB per atom, changes by +0.05% when squeezed and by −0.06% when stretched, so d ln m/d ln V is −0.03.", "The remaining notes are on the crystal's structure and ground state.", "The crystal's relaxation moved far from the starting structure.", "The magnetic order is undecided, since the lowest states are too close to rank with confidence.", "A distortion to a lower symmetry strains the crystal by up to 0.6% and shifts atoms by up to 0.03 Å, which is averaged out in the structure that is given."]}, "run_times": {"this_property": ["r²SCAN relaxation in a fixed cell, 9 runs (48 atoms, 84 k-points, spin-polarised): from 24 min (3 steps) to 72 min (9 steps) on 16 vCPUs (AMD EPYC), summing to 7.1 h.", "r²SCAN single point, 3 runs (24 atoms, spin-polarised): from 53 s (128 k-points) to 69 s (144 k-points) on 16 vCPUs (AMD EPYC), summing to 3.1 min.", "r²SCAN single point with band energies, 3 runs (24 atoms, spin-polarised): from 70 s to 77 s (both of those: 144 k-points, bands at 59 k-points) on 16 vCPUs (AMD EPYC), summing to 3.6 min.", "Together these used 115 vCPU-hours."]}}